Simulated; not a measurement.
{"formula": "BaLa2Mg3", "space_group": "P4/mmm", "property": "optical response and colour of a metal", "method": {"name": "r²SCAN", "program": "dft", "known_error": "In our tests on 21 metals, its reflectance near 633 nm missed the measured one by 4 percentage points in the median, but by 19 to 28 in copper, TiN and AuAl₂, and in an earlier test by 38 in VN."}, "notes": ["The spectrum is that of independent particles, without local fields or spin–orbit coupling. The free electrons' damping isn't calculated, but taken as 0.1 eV. The transitions between bands are smeared by 0.1 eV, and their lifetimes, which would smooth peaks and dips, are left out.", "A reflectance is a flat surface's at normal incidence, and the colour is that of its mirror reflection in daylight. They and ε are means over polarisations. The film is free-standing and has that mean ε, and the sunlight is AM1.5G. The sphere is far smaller than the wavelength, and a value for a range is a mean over photon energy. The dip is the lowest clear local minimum from 390 to 750 nm, and its place is only rough.", "r²SCAN misplaces the f levels of La, so the transitions from or to them are unreliable.", "The lowest plasmon is taken as the first energy at which ε₁ rises through zero with an ε₂ under 2, or under 5 if that zero is sharp. The strongest peak of energy loss can lie far higher. Over 8 eV ε₁ often grazes zero, so the plasmon can be many eV wide, and another zero could have counted. Its energy hasn't been tested against measurement."], "structure": {"cell": {"a": 4.07, "c": 12.544}, "sites": [["Ba", "1a", 0, 0, 0], ["La", "2g", 0, 0, 0.3491], ["Mg", "1d", 0.5, 0.5, 0.5], ["Mg", "2h", 0.5, 0.5, 0.1957]], "relaxed_in": "r²SCAN", "starting_structure": "a calculated one from the Alexandria database"}, "values": {"unscreened_plasma_energy_of_free_electrons_eV": 2.83, "least_unscreened_plasma_energy_over_polarisations_eV": 2.6, "polarisation_of_plasmon_and_onset": "across c", "lowest_plasmon_eV": 9.71, "interband_onset_eV": null, "reflectance_percent": {"450 nm": 51, "550 nm": 57, "633 nm": 56, "650 nm": 57}, "permittivity_at_633_nm": {"ε1": -4.8, "ε2": 14}, "dip_in_reflectance": {"wavelength_nm": 600, "reflectance_percent": 54}, "interband_ε2": {"0.5 eV": 64, "0.75 eV": 39, "1 eV": 31, "1.25 eV": 25, "1.5 eV": 21, "2 eV": 14, "3 eV": 8.4, "5 eV": 4.1}, "plasmonic_quality_−ε1/ε2_at_633_nm": 0.34, "colour_CIELAB": {"L*": 80, "a*": -4, "b*": 3, "C*": 5}, "sunlight_absorbed_by_an_opaque_piece_percent": 41, "daylight_through_a_10_nm_film_percent": 31, "width_of_hyperbolic_range_eV": 0.0, "absorption_of_a_small_sphere_in_water_um2_per_um3": {"400 to 700 nm": 24, "700 to 1350 nm": 6.3}, "mean_interband_ε2_from_800_to_2500_nm": 33}, "ground_state": {"method": "r²SCAN", "program": "dft", "energy_above_hull_meV_per_atom": 29, "magnetic_order": "none"}, "notes_on_the_results": {"notes": ["The free electrons' plasma energy is 2.83 eV (2.9 across c and 2.6 along c). The plasmon is given for light polarised across c, where the crystal conducts best. With the transitions between bands, the lowest plasmon lies at 9.71 eV, where that polarisation's ε₁ rises through zero and ε₂, with the free electrons' part, is 0.22.", "For light polarised across c, the ε₂ of the transitions between bands is already over 1 at 0.3 eV, the lowest energy that is looked at, so no onset is given. A clear window, in which it stays under 1 just above the plasmon, is looked for only where the plasmon lies under 5 eV.", "At 633 nm, depending on the polarisation, it reflects 59% across c and 51% along c, a contrast of 8 points.", "The absorption of a small sphere of it in water has no strong, clear peak between 0.5 and 5 eV, but rises to 109 μm² per μm³ by 5 eV. The sphere's plasmon needs ε₁ near −3.5 and a small ε₂."]}, "run_times": {"this_property": ["r²SCAN single point with independent-particle optics (6 atoms, 288 k-points, 118 bands, k·p interpolation between the k-points): 64 s on 4 vCPUs (AMD EPYC)."]}}